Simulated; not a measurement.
{"title": "Ag dissolved in C49 TiSi₂", "series": ["Ag in silicides, between the sites", "Ag in silicides, on a metal's site", "Ag in silicides, on a non-metal's site", "Guests in C49 TiSi₂, between the sites", "Guests in C49 TiSi₂, on the Si site", "Guests in C49 TiSi₂, on the Ti site"], "method": "Plane-wave PAW DFT in our DFT code, in a neutral periodic cell of the ideal crystal, of fixed size, at 0 K, with no zero-point energy or spin–orbit coupling. The learned potential PET-OMat-S 1.0 proposed starting structures, and gives none of the values. r²SCAN relaxed them with quicker settings: a 2×2×2 k-mesh, a smearing of 0.2 eV, coarser grids, larger cores for a host's late metals, and plane waves that fade out around 390 eV. r²SCAN's energies are single points at those structures, on a 5×5×5 mesh (interpolated from a coarser one) with that cutoff at 450 eV and a search for lower electronic and magnetic states, and are extrapolated from a smearing of 0.1 eV to none. PBEsol, RPBE and optB86b-vdW gave single points on the coarse mesh, with spin only where r²SCAN has moments and with those structures stretched to each one's own lattice, and take r²SCAN's correction for the mesh.", "definitions": "A solution energy is that of putting one guest atom in the crystal, and is positive where that costs energy. The guest comes from face-centred cubic Ag. A removed host atom goes to a reservoir at either of two limits. Each is where the host meets that pure element (hexagonal close-packed Ti; diamond-cubic Si) or, if that comes first, where the other element's vacancies cost nothing. Each method has its own limits, which are named as in r²SCAN. These are outer bounds, which ignore antisites, the host's other compounds and any that the guest would form. A relaxation volume is by how much the defect would swell the crystal at a fixed shape (which the bulk modulus also assumes), from the cell's pressure. The strain energy is roughly what that swelling would take off the solution energy, and hasn't been taken off. A route's highest saddle includes the making of any vacancy, and so is its activation energy in equilibrium, along its easiest direction. Routes and sites that aren't listed aren't compared, and may be lower.", "known_errors": "These solution energies haven't been checked against measurements. Interstitials' barriers in compounds haven't been checked against measurements. In compounds, activation energies were on average 51% off the measured ones, and 9 of 10 were too high. That misses our mark for the values. In tests, a final mesh 1.6 times as dense moved 9 solution energies by 0.03 eV on average (0.9% of their size, and 0.06 eV at most). Cells of twice the size moved 15 solution energies by 0.05 eV on average (1.4% of their size, and 0.19 eV at most). VASP in our DFT code's place moved 9 solution energies by 0.01 eV on average (0.3% of their size, and 0.03 eV at most).", "doubts": ["Some of these results are doubtful; see the notes after them."], "host": {"name": "C49 TiSi₂", "structure": "ZrSi₂ type (C49)", "space_group": "Cmcm (63)", "r²SCAN lattice constants, Å": [3.527, 13.514, 3.565], "r²SCAN bulk modulus, GPa": 139, "supercell": "120 sites, at least 13.2 Å from their images", "formation energy, eV per atom": {"r²SCAN": -0.55, "PBEsol": -0.67, "RPBE": -0.52, "optB86b-vdW": -0.57}, "r²SCAN mean Bader charges, e": {"Ti": 1.25, "Si": -0.62}, "r²SCAN chemical potentials, in eV from the pure elements'": {"Ti-rich (where Si vacancies cost nothing)": {"Ti": -0.25, "Si": -0.71}, "Si-rich": {"Ti": -1.66, "Si": 0.0}}}, "sites": {"on the Ti site": {"solution energy, eV": {"against pure Ti": {"r²SCAN": 4.78, "PBEsol": 4.52, "RPBE": 4.3, "optB86b-vdW": 4.43}, "Ti-rich (where Si vacancies cost nothing)": {"r²SCAN": 4.54, "PBEsol": 4.52, "RPBE": 4.11, "optB86b-vdW": 4.43}, "Si-rich": {"r²SCAN": 3.13, "PBEsol": 2.51, "RPBE": 2.73, "optB86b-vdW": 2.73}}, "agreement": "r²SCAN, PBEsol, RPBE and optB86b-vdW put its value against pure Ti from 4.30 to 4.78 eV, a spread of 10% of r²SCAN's value.", "in r²SCAN": {"guest's nearest atoms' distances, Å": {"Si": [2.45, 2.46, 2.47, 2.64, 2.66, 2.86, 2.91, 2.93, 2.99, 3.01], "Ti": [3.11]}, "guest's Bader charge, e": -0.22, "guest's Bader volume, Å³": 15.8, "guest's moment, μB": 0.0, "relaxation volume, Å³": 9.5, "those distances in the perfect crystal, Å": {"Si": [2.58, 2.58, 2.58, 2.58, 2.66, 2.66, 2.66, 2.66, 2.81, 2.81], "Ti": [3.31, 3.31]}, "guest's distance from the site, Å": 0.5, "largest move of a host atom, Å": 0.22, "strain energy of the fixed cell, eV": 0.02, "atoms around the guest (x y z from it, Å)": "Si 0.02 -1.97 1.46; Si -1.84 0.88 1.37; Si 1.87 0.87 1.36; Si -1.80 -1.88 -0.47; Si 1.84 -1.87 -0.47; Si 0.02 -1.76 -2.26; Si -1.69 0.77 -2.24; Si 1.73 0.76 -2.24; Si -1.75 2.37 -0.49; Si 1.79 2.37 -0.49; Ti 0.02 0.18 3.11; Ti 0.02 2.99 1.32"}}, "on the Si site": {"solution energy, eV": {"against pure Si": {"r²SCAN": 0.85, "PBEsol": 0.9, "RPBE": 0.81, "optB86b-vdW": 0.79}, "Ti-rich (where Si vacancies cost nothing)": {"r²SCAN": 0.14, "PBEsol": -0.11, "RPBE": 0.12, "optB86b-vdW": -0.06}, "Si-rich": {"r²SCAN": 0.85, "PBEsol": 0.9, "RPBE": 0.81, "optB86b-vdW": 0.79}}, "agreement": "r²SCAN, PBEsol, RPBE and optB86b-vdW put its value against pure Si from 0.79 to 0.90 eV, a spread of 13% of r²SCAN's value.", "in r²SCAN": {"guest's nearest atoms' distances, Å": {"Si": [2.53, 2.53, 2.53, 2.53, 3.03, 3.03, 3.09, 3.09], "Ti": [2.77, 2.77, 2.77, 2.77]}, "guest's Bader charge, e": -0.58, "guest's Bader volume, Å³": 16.7, "guest's moment, μB": 0.0, "relaxation volume, Å³": 5.1, "those distances in the perfect crystal, Å": {"Si": [2.51, 2.51, 2.51, 2.51, 3.13, 3.13, 3.15, 3.15], "Ti": [2.66, 2.66, 2.66, 2.66]}, "guest's distance from the site, Å": 0.01, "largest move of a host atom, Å": 0.11, "strain energy of the fixed cell, eV": 0.01, "atoms around the guest (x y z from it, Å)": "Si -1.78 0.03 -1.80; Si 1.78 0.03 -1.80; Si 1.78 0.03 1.80; Si -1.78 0.03 1.80; Ti 0.00 -2.03 -1.87; Ti 0.00 -2.03 1.88; Ti 1.84 2.07 0.00; Ti -1.84 2.07 0.00; Si -1.71 -2.50 0.00; Si 1.71 -2.50 0.00; Si 0.00 2.54 -1.77; Si 0.00 2.54 1.77", "each Wyckoff site's energy over the lowest, with the quicker settings, eV": [["4c", 0.36], ["4c", 0.0]]}}, "added, as an interstitial": {"solution energy, eV": {"r²SCAN": 4.73, "PBEsol": 4.59, "RPBE": 4.48, "optB86b-vdW": 4.53}, "agreement": "r²SCAN, PBEsol, RPBE and optB86b-vdW put it from 4.48 to 4.73 eV, a spread of 5% of r²SCAN's value.", "in r²SCAN": {"form": "The guest lies off the sites, 1.84 Å from the nearest.", "guest's nearest atoms' distances, Å": {"Si": [2.26, 2.29, 2.29, 2.31, 2.31], "Ti": [2.8, 2.85, 2.85, 2.85, 2.85]}, "guest's Bader charge, e": -1.7, "guest's Bader volume, Å³": 18.2, "guest's moment, μB": 0.0, "relaxation volume, Å³": 28.5, "atoms around the guest (x y z from it, Å)": "Si 0.00 2.26 0.00; Si 2.15 -0.80 0.00; Si -2.15 -0.80 0.00; Si 0.00 -0.82 2.15; Si 0.00 -0.82 -2.15; Ti 0.00 -2.80 0.00; Ti 1.79 1.24 1.83; Ti 1.79 1.24 -1.83; Ti -1.79 1.24 1.83; Ti -1.79 1.24 -1.83", "strain energy of the fixed cell, eV": 0.21}}}, "compared": {"Ti-rich (where Si vacancies cost nothing)": {"lowest of these sites": {"r²SCAN": "Si site", "PBEsol": "Si site", "RPBE": "Si site", "optB86b-vdW": "Si site"}, "each route's highest saddle over the guest on its lowest site, eV": {"as an interstitial": {"r²SCAN": 6.17, "PBEsol": 6.34, "RPBE": 5.83, "optB86b-vdW": 6.14}, "by Ti vacancies": {"r²SCAN": 11.25, "PBEsol": 11.58, "RPBE": 10.14, "optB86b-vdW": 11.12}, "by Si vacancies": {"r²SCAN": 1.04, "PBEsol": 1.04, "RPBE": 0.85, "optB86b-vdW": 0.84}}, "lowest of these routes": {"r²SCAN": "by Si vacancies", "PBEsol": "by Si vacancies", "RPBE": "by Si vacancies", "optB86b-vdW": "by Si vacancies"}}, "Si-rich": {"lowest of these sites": {"r²SCAN": "Si site", "PBEsol": "Si site", "RPBE": "Si site", "optB86b-vdW": "Si site"}, "each route's highest saddle over the guest on its lowest site, eV": {"as an interstitial": {"r²SCAN": 5.47, "PBEsol": 5.33, "RPBE": 5.14, "optB86b-vdW": 5.29}, "by Ti vacancies": {"r²SCAN": 7.73, "PBEsol": 6.54, "RPBE": 6.69, "optB86b-vdW": 6.88}, "by Si vacancies": {"r²SCAN": 1.75, "PBEsol": 2.05, "RPBE": 1.54, "optB86b-vdW": 1.69}}, "lowest of these routes": {"r²SCAN": "by Si vacancies", "PBEsol": "by Si vacancies", "RPBE": "by Si vacancies", "optB86b-vdW": "by Si vacancies"}}}, "notes_on_the_results": {"doubts": ["The route by Ti vacancies has doubts, which its own record lists."]}, "run_times": ["r²SCAN relaxation of the perfect supercell, in our DFT code (120 atoms): 64 s on 16 vCPUs (AMD EPYC).", "r²SCAN single points at the full cutoff, on the fine mesh with a search for lower electronic states, and on the coarse mesh, in our DFT code, 8 runs (120 to 121 atoms): 27 to 36 s each on one H100.", "single points in PBEsol, RPBE, optB86b-vdW, in our DFT code, 4 runs (120 to 121 atoms): 9 to 34 s each on one H100.", "relaxations of a reference crystal or molecule in each functional, in our DFT code, 8 runs (1 to 8 atoms): 6 to 66 s each on 8 vCPUs (AMD EPYC, Intel Xeon).", "a search for single sites' forms with the learned potential PET-OMat-S 1.0, which only proposes structures, 2 runs (120 atoms): 67 to 103 s each on 4 vCPUs (AMD EPYC, Intel Xeon).", "r²SCAN relaxations of one site, in our DFT code, 2 runs (120 atoms): 80 to 148 s each on 8 vCPUs (AMD EPYC 9755).", "a search for forms and paths with the learned potential PET-OMat-S 1.0, which only proposes structures, 2 runs (121 atoms): 1,456 to 1,546 s each on 8 vCPUs (AMD EPYC, Intel Xeon).", "a stretch of the search for the lowest path, which is many r²SCAN relaxations and elastic bands, in our DFT code (121 atoms): 368 s on one H100."]}